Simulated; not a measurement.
{"fragment": "Al(C2H5)3", "formula": "AlC6H15", "covered_by": "C2H5*, 4 in the cell, or 3.9 a nm²", "face": "IrAl(110)", "about": "Part of a network of reactions for the thermal atomic layer deposition of IrAl on itself. The slab was cut from the crystal at rev-vdW-DF2's lattice (a = 3.006 Å), and is 6.5 Å thick, with its lowest 50% of atoms held and Al and Ir outermost. In rev-vdW-DF2 it had the lowest surface energy, by only 1 to 3%, of 8 endings of 5 low-index faces that aren't polar, each in its smallest cell, at chemical potentials midway between those of the film's equilibria with its two neighbouring solids. In rev-vdW-DF2's tests of this slab with Cl, CO and an adatom, a finer k-mesh than the energies' moved an energy of adsorption by up to 0.04 eV (2.2%), a wider cell (where the site was the same) by 0.02 eV (1.0%), and more held layers by 0.08 eV (4.1%), where the percentages are of those energies' mean size.", "method": "Plane-wave PAW DFT in our DFT code. rev-vdW-DF2 made the structures and vibrations, from starts that learned potentials proposed, and r²SCAN+rVV10, optB88-vdW and RPBE are single points on those structures. optB88-vdW is close kin to rev-vdW-DF2, so their agreement shows little. RPBE has no dispersion, so it binds large fragments too weakly, to the slab and to each other. A star marks what is adsorbed. Energies are electronic, with no zero-point energy unless they say so. PET-MAD ran with D3 dispersion. The slab is Al32Ir32, with its lowest 32 atoms held, in a cell of 1.02 nm² by 25 Å, with a dipole correction. Its k-mesh is 2×2 shifted for structures and 3×3 for energies, which are extrapolated from a Gaussian smearing of 0.2 eV. Each energy had a search for lower electronic states. rev-vdW-DF2's also tested for a magnet, and the other methods have spin only where it found one. In a bond or a structure the slab's atoms are marked (s) and the layer's (l), and z is from the slab's highest atom under the layer alone. Atoms count as bonded within 1.22 times the sum of their covalent radii plus 0.1 Å, and hollows of different stacking aren't told apart. Wavenumbers are with the slab held still, so by the reduced mass the stretch of a bond to one of its atoms is too low, by up to about half where that atom is much the lighter. The layer is held still too, so the stretch of a heavy atom's bond to one of its light atoms can be several times too low. The layer's copies are spectators, and whatever the equation names is added to them. Every structure has that same count, which stay whole on the slab but are arranged anew, and its energy is taken against the layer alone, as its own search arranged it, which needn't be the lowest way. What is added can squeeze the spectators into the rest of a small cell, which can cost more than on a wide face at this coverage. Only a metal atom that is added, bare or in a complex, may bond to spectators, and not if one of its ligands is their like. Any other bond to one counts as another species, and so as another step. Whether such a layer would form, or last at a process's temperature, isn't tested here.", "the_layer_alone_in_rev-vdW-DF2": {"copies_by_their_bonds": {"C to 1 Ir": 4}}, "known_errors": ["Against 9 binding energies of H, O and small molecules on Ru, Rh and Ir, derived from measurements, the mean absolute error was 0.33 eV (29% of the mean size) in rev-vdW-DF2, 0.49 (43%) in r²SCAN+rVV10, 0.33 (29%) in optB88-vdW and 0.29 (25%) in RPBE. In rev-vdW-DF2, all of them were too strong. RPBE's error is mostly that of NH₃ and two alkanes, which it binds too weakly or not at all. In rev-vdW-DF2, 7 differences between them of over 0.2 eV (0.61 on average) were 25% off, and 100% had the right sign. So rev-vdW-DF2 missed our pass mark (0.2 eV and 25%, with differences under 50% off and 85% right in sign). Trends between faces are barely tested. No measured case had a halogen, a precursor or a large ligand, or was on Mo or a compound.", "In all 26 whole reactions that were checked against tabulated enthalpies (of metal halides, carbonyls and RuO₄), all four methods put the way from the gaseous precursor to the film too far uphill, by a mean 1.6 to 1.9 eV a molecule (47% to 57% of the mean size). Their spread doesn't show this error, and how it's shared among the steps is unknown.", "That check is of clean faces. Among spectators only two values were checked, water's binding among O on Ru and CO's barrier to burning among O on Rh (with 0.44 of a layer, against the measured 0.5), and the mean absolute error was 0.18 eV (20% of the mean size) in rev-vdW-DF2, 0.33 (37%) in r²SCAN+rVV10, 0.18 (21%) in optB88-vdW and 0.27 (30%) in RPBE. These are too few for a pass.", "A lower arrangement may exist. A fragment that is no step's reactant has seldom had such a start.", "Of 161 random states and tops on covered faces, a search twice as long from another seed found one lower by over 0.1 eV for 29 (18%), by 1.12 eV at most, and only a higher one for 25. It found one for 1 of the 2 that had none.", "In 14 random cases with no spin in the narrower cells, VASP's r²SCAN+rVV10 gave the saddles' heights over their two ends within 0.008 eV of this program's on average (1.0% of their mean size), and 0.04 eV at worst."], "search": "The learned potential PET-MAD relaxed 56 starts, and then 72 changes to the lowest. The starts brought the free molecule down onto the layer or into a hole in it, or took its poses from the clean face, so a lower form may lie behind a barrier. One more had DFT's state on the clean face, held while the spectators settled. Some were set aside, as it broke up (23 starts); it bonded to a spectator (2 starts). Another learned potential relaxed the lowest again. DFT relaxed 5 of the proposed structures.", "reaction": "Al(C2H5)3(g) → Al(C2H5)3*", "its_energy_eV": {"covered": {"rev-vdW-DF2": -1.04, "r²SCAN+rVV10": -1.31, "optB88-vdW": -1.17, "RPBE": 1.39, "range": "2.70 eV, 220% of their mean size (0.27 eV without RPBE)", "signs": "differ, but only by RPBE's"}, "clean": {"rev-vdW-DF2": -2.06, "r²SCAN+rVV10": -2.34, "optB88-vdW": -2.05, "RPBE": -0.58}}, "rise_from_the_clean_face_eV": {"rev-vdW-DF2": 1.02, "r²SCAN+rVV10": 1.03, "optB88-vdW": 0.87, "RPBE": 1.96, "range": "1.09 eV, 89% of their mean size (0.16 eV without RPBE)", "signs": "agree"}, "entrance": "PET-MAD pressed the molecule through the layer onto the slab and lifted it off in several ways, and DFT relaxed only the highest point of the lowest one or two, with the height of its centre held and springs that keep its bonds from stretching far, which can raise it. A point whose layer then moved by over 0.8 Å is passed over, so the easiest way in may be lower. It lay 5.6 Å from the slab, and at -0.01 eV against the free molecule in rev-vdW-DF2. So no clear barrier over the gas was seen, but the potential may hide one further in.", "in_rev-vdW-DF2": {"bonded": "Al to 1 Ir", "bonded_on_the_clean_face": "Al to 1 Al and 2 Ir; C to 1 Ir", "bonds_to_the_slab_Å": {"Al1–Ir(s)": [2.7]}, "own_bonds_Å": {"Al1–C2": 2.03, "C2–C5": 1.54, "Al1–C9": 2.01, "C9–C12": 1.53, "Al1–C16": 2.05, "C16–H17": 1.16, "C16–C19": 1.52}, "bader_charge_e": 0.07, "bader_charges_e": {"Al1": 2.18, "C2": -0.61, "C5": 0.04, "C9": -0.59, "C12": 0.03, "C16": -0.56, "C19": 0.02}, "work_function_eV": {"the_layer_alone": 4.53, "with_it": 4.83}, "wavenumbers_cm-1": "61 75 80 92 102 113 120 129 151 160 182 196 211 231 237 266 280 316 477 532 550 568 590 606 816 878 881 890 913 921 972 976 991 1053 1123 1132 1189 1201 1212 1278 1345 1351 1357 1378 1395 1423 1436 1439 1441 1444 1450 2291 2884 2893 2894 2899 2908 2909 2930 2945 2953 2956 2957 2975 2977 2983", "to_the_nearest_spectators_Å": ["H10–H(l) 1.92", "H18–H(l) 2.05", "H10–H(l) 2.06"], "structure_Å": "Al1 0.00 0.00 2.57; C2 1.63 -0.80 3.47; H3 1.30 -1.74 3.96; H4 2.41 -1.12 2.75; C5 2.25 0.11 4.54; H6 2.63 1.05 4.12; H7 3.10 -0.37 5.06; H8 1.52 0.38 5.32; C9 -0.34 1.80 3.40; H10 -0.80 2.48 2.66; H11 0.66 2.24 3.60; C12 -1.17 1.80 4.69; H13 -1.34 2.82 5.09; H14 -0.68 1.22 5.48; H15 -2.17 1.35 4.54; C16 -1.60 -1.26 2.80; H17 -1.49 -1.99 1.90; H18 -2.52 -0.67 2.60; C19 -1.75 -2.05 4.09; H20 -2.68 -2.64 4.15; H21 -1.74 -1.36 4.95; H22 -0.90 -2.75 4.23; Ir(s) 0.04 0.17 -0.12; H(l) -2.50 3.34 2.42; H(l) -4.30 -1.68 2.71; H(l) -0.86 4.50 3.02"}, "doubts": ["Some of these results are doubtful; see the notes after them."], "notes_on_the_results": {"doubts": ["In rev-vdW-DF2 1 of 5 starts of Al(C2H5)3* didn't stay as they were. The lowest of those became Al(C2H5)2* + C2H5*, 0.15 eV below the given state, which may be short-lived.", "On PET-MAD 23 of 56 starts of Al(C2H5)3* broke up, so it may split where it reaches the slab, as most of those starts put it in a ready hole in the layer. Its state is only the lowest that stayed whole.", "Al(C2H5)3* on the clean face is 0.10 eV higher in rev-vdW-DF2 in the lowest pose found with no bond past the usual limit.", "In rev-vdW-DF2 1 of 5 starts of Al(C2H5)3* on the clean face didn't stay as they were. The lowest of those became Al(C2H5)2* + C2H5*, 0.34 eV below the given state, which may be short-lived.", "On PET-MAD 25 of 112 starts of Al(C2H5)3* on the clean face broke up, so it may split as it lands. Its state is only the lowest that stayed whole."]}, "run_times": ["a search for a fragment's layers with the learned potential PET-MAD (134 atoms): 3,719 s on 16 vCPUs (AMD EPYC).", "anneals by molecular dynamics, and relaxations with a learned potential, and not DFT (92 atoms): 114 s on one shared H100.", "relaxations with a learned potential, and not DFT, 2 runs (92 to 114 atoms): 2 to 3 s each on one shared H100.", "rev-vdW-DF2 relaxation of a slab in our DFT code, 9 runs (92 to 114 atoms): 111 to 509 s each on 16 vCPUs (AMD EPYC, Intel Xeon).", "rev-vdW-DF2 single point on a slab in our DFT code, with a search for lower electronic states, 6 runs (92 to 114 atoms): 35 to 1,198 s each on 16 vCPUs (AMD EPYC, Intel Xeon).", "a search for a fragment's poses with the learned potential PET-MAD (86 atoms): 1,029 s on 16 vCPUs (AMD EPYC).", "a search for a fragment's poses among spectators with the learned potential PET-MAD (114 atoms): 1,237 s on 16 vCPUs (Intel Xeon).", "a search for spectators' places around a held fragment with the learned potential PET-MAD (114 atoms): 278 s on 16 vCPUs (Intel Xeon).", "r²SCAN+rVV10 single point on a slab in our DFT code, with a search for lower electronic states, 4 runs (92 to 114 atoms): 126 to 358 s each on 16 vCPUs (AMD EPYC, Intel Xeon).", "optB88-vdW single point on a slab in our DFT code, with a search for lower electronic states, 4 runs (92 to 114 atoms): 60 to 247 s each on 16 vCPUs (AMD EPYC, Intel Xeon).", "RPBE single point on a slab in our DFT code, with a search for lower electronic states, 4 runs (92 to 114 atoms): 41 to 139 s each on 16 vCPUs (AMD EPYC, Intel Xeon).", "rev-vdW-DF2 force constants of an adsorbate by finite differences in our DFT code, 4 runs (114 atoms): 438 to 865 s each on 16 vCPUs (AMD EPYC, Intel Xeon).", "rev-vdW-DF2 relaxation with a molecule's height held in our DFT code, with the learned potential PET-MAD choosing the steps, 2 runs (114 atoms): 98 to 221 s each on 16 vCPUs (AMD EPYC)."]}